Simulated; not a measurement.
{"formula": "CsK2InBr6", "space_group": "R3", "property": "refractive index and optical absorption", "method": {"name": "r²SCAN+rVV10 by independent particles, moved to HSE06's gap, without excitons, local fields, phonons or spin–orbit coupling", "program": "dft", "known_error": "In our tests on 54 crystals with direct gaps over 1.2 eV, it missed the refractive index measured below the gap by 3% on average, while Abbe numbers were about a quarter too high, and absorption near the edge was often only half the measured."}, "notes": ["The onsets rest on HSE06's gap, which is too narrow in such halides, and leave out excitons, which lower a real edge and so take back part of that error. In our tests on five, that gap lay from 1.5 eV under the measured edge of absorption to 0.3 above it.", "The remaining notes are on the crystal's structure and ground state.", "The gap of a halide in r²SCAN+rVV10 is typically 25 to 35% too narrow, by our tests."], "caution": "Some of these results are doubtful; see the notes after them.", "values": {"refractive_index_at_long_wavelengths": 1.7, "electronic_permittivity": 2.9, "refractive_index_at_589_nm": 1.74, "birefringence_at_long_wavelengths": 0.004, "birefringence_at_589_nm": 0.004, "abbe_number": 27, "onset_of_direct_absorption_at_1_per_μm_eV": 4.24, "onset_above_band_gap_eV": 0.15, "onset_of_direct_absorption_at_10_per_μm_eV": 4.41, "direct_absorption_at_589_nm_per_μm": 0, "efficiency_of_an_ideal_solar_cell_0.5_μm_thick_by_direct_absorption_percent": 0.0}, "structure": {"cell": {"a": 8.061, "c": 20.679}, "sites": [["Cs", "3a", 0, 0, 0], ["K", "3a", 0, 0, 0.199], ["K", "3a", 0, 0, 0.7204], ["In", "3a", 0, 0, 0.5172], ["Br", "9b", 0.0647, 0.3806, 0.1111], ["Br", "9b", 0.079, 0.6878, 0.2637]], "relaxed_in": "r²SCAN+rVV10", "starting_structure": "a calculated one from the Alexandria database"}, "ground_state": {"method": "r²SCAN+rVV10", "program": "dft", "energy_above_hull_meV_per_atom": 69, "magnetic_order": "none"}, "notes_on_the_results": {"notes": ["Every transition is moved up by 0.69 eV, which makes the least direct gap 4.24 eV, as in HSE06. The band gap in HSE06 is 4.10 eV, and without phonons nothing is absorbed between the two.", "The transition across r²SCAN+rVV10's least direct gap, at Γ, is allowed: its Kane energy 2|p|²/m is 1.49 eV, as a mean over polarisations (0.47 across c and 3.5 along c). That is summed over the 3 transitions within about 0.03 eV of the lowest. Another strong transition lies only 0.13 eV higher, and isn't counted.", "The polarisations' onsets lie close together: their spread, from where one reaches 1 per μm to where all do, is 0.04 eV.", "Up to 11 eV, the mean ε₂, smoothed by 0.1 eV, has peaks of 1.6 at 4.7 eV, 5.7 at 6.5 eV and 4.8 at 7.9 eV.", "Spin–orbit coupling, which is left out, narrows the band gap by 0.08 eV, and may move the onsets by as much."]}, "run_times": {"this_property": ["HSE06 single point with band energies (10 atoms, 16 k-points, bands at 2 k-points): 35 s on 16 vCPUs (Intel Xeon).", "r²SCAN+rVV10 single point with independent-particle optics (10 atoms, 50 k-points, 107 bands, k·p interpolation between the k-points): 72 s on 4 vCPUs (Intel Xeon).", "r²SCAN+rVV10 single point with independent-particle optics (10 atoms, 50 k-points, 1 k-point for the optics, 31 empty bands): 56 s on 4 vCPUs (Intel Xeon).", "Together these used 18 vCPU-minutes."]}}